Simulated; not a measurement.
{"formula": "ZnSnAs2", "space_group": "I-42d", "property": "relaxed structure and ground state", "method": {"name": "PBEsol", "program": "VASP 6.6.1", "in_general": "The crystal is relaxed with density functional theory in VASP, a plane-wave PAW code, using PBEsol, a GGA functional, with spin. DFT starts from a learned potential's guess (PET-MAD or PET-OMat) where that lies near the starting structure, and from the starting structure too where the guess goes far. A few collinear magnetic orders are tried wherever a moment survives, and the relaxation keeps the starting symmetry unless such an order lowers it. All this is at 0 K, for perfectly ordered crystals, without zero-point energy, spin–orbit coupling, a Hubbard U or long-range dispersion forces. VASP gives the energies, forces and stresses, and our own optimiser moves the atoms and the cell, with the stress corrected for the finite cutoff."}, "structure": {"cell": {"a": 5.841, "c": 11.743}, "sites": [["Zn", "4a", 0, 0, 0], ["Sn", "4b", 0, 0, 0.5], ["As", "8d", 0.2243, 0.25, 0.125]], "relaxed_in": "PBEsol", "starting_structure": "a measured one from the Crystallography Open Database", "before_relaxation": {"space_group": "I-42d", "cell": {"a": 5.851, "c": 11.702}, "sites": [["Zn", "4a", 0, 0, 0], ["Sn", "4b", 0, 0, 0.5], ["As", "8d", 0.237, 0.25, 0.125]]}}, "values": {"volume_Å3_per_atom": 25.04, "density_g_per_cm3": 5.54, "formation_energy_eV_per_atom": -0.147, "band_gap_eV": 0.0, "magnetic_order": "none"}, "measured": ["Measured at an unlisted temperature: a = 5.851 Å and c = 11.702 Å (Pfister, Acta Crystallographica 16, 153, 1963; COD 2310651). The relaxed volume is the same. In the measured cell, the relaxed fractional coordinates put every atom within 0.08 Å of its measured place."], "notes_on_the_results": {"notes": ["Relaxed ZnSnAs₂: space group I-42d, 8 atoms in the primitive cell, 25.04 Å³ per atom, 5.54 g/cm³", "Neighbours: Zn has 4 As at 2.45 Å [ZnAs₄ tetrahedron]. Sn has 4 As at 2.62 Å [SnAs₄ tetrahedron]. As has 2 Zn at 2.45 Å and 2 Sn at 2.62 Å.", "Formation energy: −0.147 eV per atom, from hcp Zn (space group P6_3/mmc), white Sn (space group I4_1/amd; PBEsol puts this form 30 meV per atom lower than grey Sn) and grey As (space group R-3m).", "Magnetism: no moments survive from a start with parallel spins.", "Band gap (PBEsol): none, or under 0.05 eV, as the valence and conduction bands touch or nearly do. The density of states at the Fermi level, averaged over about 0.1 eV, is under 0.02 per eV per atom."]}, "run_times": {"this_calculation": ["VASP, PBEsol single point, 2 runs (8 atoms): 45 s (245 k-points) and 57 s (32 k-points, spin-polarised, light settings) on 16 vCPUs (AMD EPYC).", "The learned potential PET-OMat, finite-difference Hessian to precondition DFT's relaxation (8 atoms): 10 s on 4 vCPUs (AMD EPYC).", "VASP, PBEsol relaxation (8 atoms, 5×5×5 k-mesh, 3 steps): 1.7 min on 16 vCPUs (AMD EPYC).", "VASP, PBEsol single point with band energies (8 atoms, 245 k-points, bands at 256 k-points): 4.2 min on 16 vCPUs (AMD EPYC).", "Together these used 2.0 vCPU-hours."]}}